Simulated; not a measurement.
{"formula": "Sr3Te4O11", "space_group": "P-1", "property": "Seebeck coefficient against doping and temperature", "of": {"carriers": "electrons"}, "method": {"name": "Boltzmann equation at a constant relaxation time, on HSE06's bands with spin–orbit coupling, as our own script fitted them to its levels and r²SCAN's", "program": "The DFT code and BoltzTraP2 26.3.1", "known_error": "In our only tests with gaps over 1 eV in r²SCAN, on three oxides and TiCoSb, whose gaps reach 2.2 eV, it fell short of all 14 measured coefficients, typically by a third. Our checks add no k-points between the lines that a note describes, so a value can occasionally be off by several times what they show, above all where many bands cross near an edge, as in a supercell."}, "notes": ["Each mass is that of one parabolic band with as many electrons and the same conductivity or Seebeck coefficient.", "The values without an axis are for grains of all orientations side by side. In so low a symmetry the axes are the conductivity's principal ones, which are found anew at each doping and temperature.", "While one sign of carrier conducts, the coefficient depends on how the relaxation time changes with energy, and not on its length. The second set of values has scattering in proportion to the density of states, which in doped crystals missed measurements by more, nearly always falling short, and sometimes had the wrong sign.", "The highest power factor is sought among the dopings of 10¹⁷ to 10²¹ per cm³ that give the coefficient the carriers' own sign, and leave the Fermi level within 0.5 eV of the gap.", "Doping only moves the Fermi level in the static crystal's bands, which is crude at 10²¹ per cm³. Phonon drag and polarons are left out, and whether the crystal can be so doped or so heated isn't calculated.", "The remaining notes are on the crystal's structure and ground state.", "A measured crystal that otherwise matches it is reported with a distortion to a lower symmetry, which the calculated one lacks.", "The gap in r²SCAN is typically 20 to 30% too narrow, by our tests."], "structure": {"cell": {"a": 7.538, "b": 9.309, "c": 9.587, "alpha": 97.95, "beta": 109.67, "gamma": 101.83}, "sites": [["Sr", "2i", 0.1367, 0.4201, 0.1778], ["Sr", "2i", 0.2956, 0.5413, 0.6155], ["Sr", "2i", 0.3093, 0.0316, 0.1189], ["Te", "2i", 0.0139, 0.7521, 0.2736], ["Te", "2i", 0.0769, 0.8592, 0.7005], ["Te", "2i", 0.4596, 0.196, 0.547], ["Te", "2i", 0.4966, 0.6899, 0.0393], ["O", "2i", 0.0084, 0.9363, 0.8595], ["O", "2i", 0.0261, 0.649, 0.0989], ["O", "2i", 0.0474, 0.605, 0.3857], ["O", "2i", 0.1679, 0.2853, 0.4055], ["O", "2i", 0.1989, 0.7254, 0.7984], ["O", "2i", 0.2976, 0.3592, 0.8088], ["O", "2i", 0.3085, 0.8617, 0.3331], ["O", "2i", 0.3968, 0.3185, 0.1101], ["O", "2i", 0.4296, 0.1014, 0.8945], ["O", "2i", 0.4396, 0.597, 0.3732], ["O", "2i", 0.4795, 0.8091, 0.6243]], "relaxed_in": "r²SCAN", "starting_structure": "a measured one from the Crystallography Open Database"}, "values": {"net_doping_per_cm3": [1e+18, 1e+19, 1e+20, 1e+21], "seebeck_coefficient_microvolt_per_K": {"300 K": [-610, -412, -218, -44], "600 K": [-669, -470, -272, -70], "900 K": [-698, -500, -301, -100]}, "seebeck_coefficient_with_scattering_by_density_of_states_microvolt_per_K": {"300 K": [-567, -369, -175, -16], "600 K": [-636, -438, -240, -53], "900 K": [-676, -477, -279, -87]}, "seebeck_coefficient_by_axis_microvolt_per_K": {"best conducting": {"300 K": [-611, -413, -217, -37], "600 K": [-666, -467, -268, -67], "900 K": [-696, -497, -299, -100]}, "second": {"300 K": [-605, -407, -212, -41], "600 K": [-663, -464, -266, -64], "900 K": [-690, -492, -292, -89]}, "third": {"300 K": [-651, -454, -276, -84], "600 K": [-721, -522, -323, -105], "900 K": [-741, -542, -343, -132]}}, "conductivity_over_relaxation_time_1e18_per_ohm_m_s": {"300 K": [0.015, 0.15, 1.5, 9.3], "600 K": [0.01, 0.1, 0.99, 6.7], "900 K": [0.0075, 0.074, 0.72, 5.3]}, "conductivity_over_relaxation_time_by_axis_1e18_per_ohm_m_s": {"best conducting": {"300 K": [0.023, 0.23, 2.2, 14], "600 K": [0.016, 0.16, 1.5, 9.9], "900 K": [0.011, 0.11, 1.1, 7.7]}, "second": {"300 K": [0.02, 0.2, 1.9, 11], "600 K": [0.013, 0.13, 1.2, 8.1], "900 K": [0.009, 0.09, 0.87, 6.1]}, "third": {"300 K": [0.0024, 0.024, 0.23, 2.9], "600 K": [0.0025, 0.025, 0.25, 2.3], "900 K": [0.0022, 0.022, 0.22, 1.9]}}, "fermi_level_above_the_conduction_band_bottom_eV": {"300 K": [-0.12, -0.07, 0.0, 0.11], "600 K": [-0.31, -0.19, -0.07, 0.09], "900 K": [-0.51, -0.33, -0.15, 0.07]}, "conductivity_mass_in_electron_masses": {"300 K": [1.8, 1.9, 1.9, 3.0], "600 K": [2.7, 2.7, 2.8, 4.2], "900 K": [3.8, 3.8, 3.9, 5.4]}, "seebeck_mass_in_electron_masses": {"300 K": [2.5, 2.5, 2.4, 1.5], "600 K": [1.9, 1.9, 1.9, 1.2], "900 K": [1.6, 1.6, 1.6, 1.2]}, "highest_power_factor_over_relaxation_time_1e10_W_per_m_K2_s": {"300 K": 7.3, "600 K": 8.7, "900 K": 8.5}, "doping_at_that_power_factor_per_cm3": {"300 K": 2e+20, "600 K": 3e+20, "900 K": 3e+20}, "seebeck_coefficient_at_that_power_factor_microvolt_per_K": {"300 K": -172, "600 K": -193, "900 K": -197}, "gap_of_these_bands_eV": 4.36}, "ground_state": {"method": "r²SCAN", "program": "dft", "energy_above_hull_meV_per_atom": 0, "magnetic_order": "none"}, "notes_on_the_results": {"notes": ["The bands are r²SCAN's, corrected by a fit to HSE06's own levels at 36 k-points. Near the edges the fit misses a point that is left out of it by about 3 meV, on average.", "The bands have a gap of 4.36 eV, against a gap of 3.60 eV in r²SCAN with spin–orbit coupling.", "Within 0.3 eV of their bottom, the conduction bands have minima at a point near k = (0.02, 0.25, −0.27) (2 valleys) and at the zone-boundary point k = (0.5, 0, 0) (one valley, 0.06 eV higher). Here k is in the reciprocal axes of the conventional cell. Valleys with a barrier of under 15 meV between them count as one. Where two bands cross, the interpolation can make the crossing look like a valley.", "The sums count the calculated bands' states within 1.2 eV of the band edges, with BoltzTraP2's limit on the Fermi function's argument (fd._FD_XMAX) set to 60. For the second set, our script finds the mean squared velocity at each energy in bins of 0.005 meV, on up to eight randomly shifted k-meshes.", "BoltzTraP2 interpolated the bands from 561 k-points that symmetry leaves distinct, and misses further points near the edges by about 1 meV. The crystal's lattice planes lie up to 8.9 Å apart, so each k-point near a band edge was put on a line of 12 across the zone, at right angles to those planes. As a check, the sums were repeated with lines of half as many, and with a Fourier series that is smoother from one line to the next, each time with other random shifts. That changes the given tables of Seebeck coefficients and conductivities by 1% or less, with a coefficient's size taken as at least 86 μV/K and at most 500.", "The remaining notes are on the crystal's structure and ground state.", "The crystal's relaxation began in space group P1 with 36 atoms in the primitive cell, and ended within 0.03 Å of the higher symmetry of space group P-1."]}, "run_times": {"this_property": ["r²SCAN+SOC single point with band energies, 7 runs (36 atoms, 18 k-points): from 47 s (bands at 6 k-points) to 2.3 min (bands at 44 k-points) on 16 vCPUs (AMD EPYC), summing to 12 min.", "Gaussian-process model of a hybrid's correction to the bands, 3 runs: 1 to 2 s each on 4 vCPUs (AMD EPYC), summing to 5 s.", "HSE06+SOC single point with band energies, 5 runs (36 atoms, 8 k-points, bands at 6 k-points, light settings): 5.3 to 16 min each on 32 vCPUs (Intel Xeon), summing to 43 min.", "r²SCAN+SOC single point with band energies, 8 runs (36 atoms, 18 k-points): from 3.1 min (bands at 48 k-points) to 5.7 min (bands at 49 k-points) on 16 vCPUs (Intel Xeon), summing to 32 min.", "BoltzTraP2, band interpolation and Boltzmann transport, 3 runs (36 atoms): from 20 s to 23 s (both of those: 22 bands, 561 irreducible k-points) on 4 vCPUs (AMD EPYC), summing to 64 s.", "BoltzTraP2, band interpolation and search for valleys (36 atoms, 22 bands, 179 irreducible k-points): 3 s on 4 vCPUs (AMD EPYC).", "Together these used 35 vCPU-hours."]}}